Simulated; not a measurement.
{"series": "Core levels of the products of the adsorption of compounds of Zr on hydroxylated monoclinic HfO₂(001), with 7.6 bridging OH per nm²", "what_changes": "the ligands", "about": "These values are gathered from the members' own records, and the series may have further members that aren't given here. A pair of members is compared in the methods that have both. The methods disagree on it if two put it in opposite orders, each by more than any stated margin, and it's otherwise too close to tell if one is within that margin. Signs are counted likewise. A percentage is null where the mean size is within the margin. Agreement between methods doesn't show that they're right.", "quantities": [{"quantity": "Zr 3d5/2 binding energy from the clean face's vacuum level, in eV", "methods_and_checks": ["Plane-wave PAW DFT in VASP 6.6.1, as the difference of total energies with and without a core hole, corrected on a surface for the hole's periodic images. Each functional takes the same structure, which r²SCAN+rVV10 in our DFT code relaxed, mostly from a learned potential's proposal. Each element's binding energies are tied to one measured line, so the functionals' agreement on their size shows little, and it's their changes between members that test them. The runs have a frozen core, and on our test molecules r²SCAN's 2p shifts of Al, Si, P and S were on average 6 to 7% larger than all-electron PySCF's, by up to 0.6 eV, and some metals' were off by as large a share or more. A small shift whose initial- and final-state parts nearly cancel can be off by a larger one. A member with unlike atoms of an element gives the sort that its note names. Unless the quantity names an element, that atom can be of another element from one member to the next, as the one that binds comes first. Outside metals each face has its own zero, its vacuum level, so a change of binding energy between faces includes that of their potentials, and spectra wouldn't show it as it stands. Members can differ in their site and coverage, and their own records have the known errors."], "members": [{"member": "Zr(NMe2)4", "note": "3d5/2 of Zr in C8H26N4Zr, bonded to 4 N, and to 2 O of the surface; its sort is unchecked against measurements", "r²SCAN": 186.44, "HSE06": 186.5, "PBEsol": 186.04}, {"member": "ZrCp(NMe2)3", "note": "3d5/2 of Zr in C11H24N3Zr, bonded to 3 N and 2 C, and to 2 O of the surface; its sort is unchecked against measurements", "r²SCAN": 186.01, "HSE06": 186.04, "PBEsol": 185.66}], "agreement": {"margin": 0.1, "all methods": {"on_each_member's_sign": {"agree": 2, "disagree": 0}, "on_each_pair's_order": {"agree": 1, "disagree": 0}}, "HSE06 against r²SCAN": {"on_each_member's_sign": {"agree": 2, "disagree": 0}, "on_each_pair's_order": {"agree": 1, "disagree": 0}, "mean_difference": 0.045, "mean_absolute_difference_as_percent_of_the_mean_size": 0.0, "mean_absolute_difference_in_changes_between_members_as_percent_of_their_mean_size": 7.0}, "PBEsol against r²SCAN": {"on_each_member's_sign": {"agree": 2, "disagree": 0}, "on_each_pair's_order": {"agree": 1, "disagree": 0}, "mean_difference": -0.375, "mean_absolute_difference_as_percent_of_the_mean_size": 0.2, "mean_absolute_difference_in_changes_between_members_as_percent_of_their_mean_size": 11.6}}}, {"quantity": "shift of the named atom's line from the free molecule's, in eV", "methods_and_checks": ["Plane-wave PAW DFT in VASP 6.6.1, as the difference of total energies with and without a core hole, corrected on a surface for the hole's periodic images. Each functional takes the same structure, which r²SCAN+rVV10 in our DFT code relaxed, mostly from a learned potential's proposal. Each element's binding energies are tied to one measured line, so the functionals' agreement on their size shows little, and it's their changes between members that test them. The runs have a frozen core, and on our test molecules r²SCAN's 2p shifts of Al, Si, P and S were on average 6 to 7% larger than all-electron PySCF's, by up to 0.6 eV, and some metals' were off by as large a share or more. A small shift whose initial- and final-state parts nearly cancel can be off by a larger one. A member with unlike atoms of an element gives the sort that its note names. Unless the quantity names an element, that atom can be of another element from one member to the next, as the one that binds comes first. Outside metals each face has its own zero, its vacuum level, so a change of binding energy between faces includes that of their potentials, and spectra wouldn't show it as it stands. Members can differ in their site and coverage, and their own records have the known errors."], "members": [{"member": "Zr(NMe2)4", "note": "3d5/2 of Zr in C8H26N4Zr, bonded to 4 N, and to 2 O of the surface; counted from free Zr(NMe2)4's Zr bonded to 4 N; its sort is unchecked against measurements", "r²SCAN": 1.22, "HSE06": 1.28, "PBEsol": 1.11}, {"member": "ZrCp(NMe2)3", "note": "3d5/2 of Zr in C11H24N3Zr, bonded to 3 N and 2 C, and to 2 O of the surface; counted from free ZrCp(NMe2)3's Zr bonded to 3 N and 5 C; its sort is unchecked against measurements", "r²SCAN": 0.55, "HSE06": 0.64, "PBEsol": 0.48}], "agreement": {"margin": 0.1, "all methods": {"on_each_member's_sign": {"agree": 2, "disagree": 0}, "on_each_pair's_order": {"agree": 1, "disagree": 0}}, "HSE06 against r²SCAN": {"on_each_member's_sign": {"agree": 2, "disagree": 0}, "on_each_pair's_order": {"agree": 1, "disagree": 0}, "mean_difference": 0.075, "mean_absolute_difference_as_percent_of_the_mean_size": 8.5, "mean_absolute_difference_in_changes_between_members_as_percent_of_their_mean_size": 4.5}, "PBEsol against r²SCAN": {"on_each_member's_sign": {"agree": 2, "disagree": 0}, "on_each_pair's_order": {"agree": 1, "disagree": 0}, "mean_difference": -0.09, "mean_absolute_difference_as_percent_of_the_mean_size": 10.2, "mean_absolute_difference_in_changes_between_members_as_percent_of_their_mean_size": 6.0}}}, {"quantity": "N 1s binding energy from the clean face's vacuum level, in eV", "methods_and_checks": ["Plane-wave PAW DFT in VASP 6.6.1, as the difference of total energies with and without a core hole, corrected on a surface for the hole's periodic images. Each functional takes the same structure, which r²SCAN+rVV10 in our DFT code relaxed, mostly from a learned potential's proposal. Each element's binding energies are tied to one measured line, so the functionals' agreement on their size shows little, and it's their changes between members that test them. The runs have a frozen core, and on our test molecules r²SCAN's 2p shifts of Al, Si, P and S were on average 6 to 7% larger than all-electron PySCF's, by up to 0.6 eV, and some metals' were off by as large a share or more. A small shift whose initial- and final-state parts nearly cancel can be off by a larger one. A member with unlike atoms of an element gives the sort that its note names. Unless the quantity names an element, that atom can be of another element from one member to the next, as the one that binds comes first. Outside metals each face has its own zero, its vacuum level, so a change of binding energy between faces includes that of their potentials, and spectra wouldn't show it as it stands. Members can differ in their site and coverage, and their own records have the known errors."], "members": [{"member": "Zr(NMe2)4", "note": "1s of N in C8H26N4Zr, bonded to H, 2 C and Zr; its sort is unchecked against measurements", "r²SCAN": 404.53, "HSE06": 404.66, "PBEsol": 404.55}, {"member": "ZrCp(NMe2)3", "note": "1s of N in C11H24N3Zr, bonded to 2 C and Zr, and to Hf of the surface; its sort is unchecked against measurements", "r²SCAN": 402.95, "HSE06": 403.05, "PBEsol": 403.09}], "agreement": {"margin": 0.1, "all methods": {"on_each_member's_sign": {"agree": 2, "disagree": 0}, "on_each_pair's_order": {"agree": 1, "disagree": 0}}, "HSE06 against r²SCAN": {"on_each_member's_sign": {"agree": 2, "disagree": 0}, "on_each_pair's_order": {"agree": 1, "disagree": 0}, "mean_difference": 0.115, "mean_absolute_difference_as_percent_of_the_mean_size": 0.0, "mean_absolute_difference_in_changes_between_members_as_percent_of_their_mean_size": 1.9}, "PBEsol against r²SCAN": {"on_each_member's_sign": {"agree": 2, "disagree": 0}, "on_each_pair's_order": {"agree": 1, "disagree": 0}, "mean_difference": 0.08, "mean_absolute_difference_as_percent_of_the_mean_size": 0.0, "mean_absolute_difference_in_changes_between_members_as_percent_of_their_mean_size": 7.6}}}, {"quantity": "C 1s binding energy from the clean face's vacuum level, in eV", "methods_and_checks": ["Plane-wave PAW DFT in VASP 6.6.1, as the difference of total energies with and without a core hole, corrected on a surface for the hole's periodic images. Each functional takes the same structure, which r²SCAN+rVV10 in our DFT code relaxed, mostly from a learned potential's proposal. Each element's binding energies are tied to one measured line, so the functionals' agreement on their size shows little, and it's their changes between members that test them. The runs have a frozen core, and on our test molecules r²SCAN's 2p shifts of Al, Si, P and S were on average 6 to 7% larger than all-electron PySCF's, by up to 0.6 eV, and some metals' were off by as large a share or more. A small shift whose initial- and final-state parts nearly cancel can be off by a larger one. A member with unlike atoms of an element gives the sort that its note names. Unless the quantity names an element, that atom can be of another element from one member to the next, as the one that binds comes first. Outside metals each face has its own zero, its vacuum level, so a change of binding energy between faces includes that of their potentials, and spectra wouldn't show it as it stands. Members can differ in their site and coverage, and their own records have the known errors."], "members": [{"member": "Zr(NMe2)4", "note": "1s of C in C8H26N4Zr, bonded to 3 H and N; its sort is unchecked against measurements", "r²SCAN": 291.28, "HSE06": 291.34, "PBEsol": 291.17}, {"member": "ZrCp(NMe2)3", "note": "1s of C in C11H24N3Zr, bonded to 3 H, N and Zr; its sort is unchecked against measurements", "r²SCAN": 290.2, "HSE06": 290.25, "PBEsol": 290.12}], "agreement": {"margin": 0.1, "all methods": {"on_each_member's_sign": {"agree": 2, "disagree": 0}, "on_each_pair's_order": {"agree": 1, "disagree": 0}}, "HSE06 against r²SCAN": {"on_each_member's_sign": {"agree": 2, "disagree": 0}, "on_each_pair's_order": {"agree": 1, "disagree": 0}, "mean_difference": 0.055, "mean_absolute_difference_as_percent_of_the_mean_size": 0.0, "mean_absolute_difference_in_changes_between_members_as_percent_of_their_mean_size": 0.9}, "PBEsol against r²SCAN": {"on_each_member's_sign": {"agree": 2, "disagree": 0}, "on_each_pair's_order": {"agree": 1, "disagree": 0}, "mean_difference": -0.095, "mean_absolute_difference_as_percent_of_the_mean_size": 0.0, "mean_absolute_difference_in_changes_between_members_as_percent_of_their_mean_size": 2.8}}}, {"quantity": "shift from the substrate's own line, of a surface atom that the species has changed, in eV", "methods_and_checks": ["Plane-wave PAW DFT in VASP 6.6.1, as the difference of total energies with and without a core hole, corrected on a surface for the hole's periodic images. Each functional takes the same structure, which r²SCAN+rVV10 in our DFT code relaxed, mostly from a learned potential's proposal. Each element's binding energies are tied to one measured line, so the functionals' agreement on their size shows little, and it's their changes between members that test them. The runs have a frozen core, and on our test molecules r²SCAN's 2p shifts of Al, Si, P and S were on average 6 to 7% larger than all-electron PySCF's, by up to 0.6 eV, and some metals' were off by as large a share or more. A small shift whose initial- and final-state parts nearly cancel can be off by a larger one. A member with unlike atoms of an element gives the sort that its note names. Unless the quantity names an element, that atom can be of another element from one member to the next, as the one that binds comes first. Outside metals each face has its own zero, its vacuum level, so a change of binding energy between faces includes that of their potentials, and spectra wouldn't show it as it stands. Members can differ in their site and coverage, and their own records have the known errors."], "members": [{"member": "Zr(NMe2)4", "note": "1s of surface O bonded to 2 Hf, and to Zr of the species; its sort is unchecked against measurements", "r²SCAN": 0.06, "HSE06": 0.09, "PBEsol": 0.05}, {"member": "ZrCp(NMe2)3", "note": "4f7/2 of surface Hf bonded to 6 O, and to N of the species; its sort is unchecked against measurements", "r²SCAN": 0.14, "HSE06": 0.17, "PBEsol": 0.11}], "agreement": {"margin": 0.1, "all methods": {"on_each_member's_sign": {"agree": 1, "disagree": 0, "too_close_to_tell": 1}, "on_each_pair's_order": {"agree": 0, "disagree": 0, "too_close_to_tell": 1}}, "HSE06 against r²SCAN": {"on_each_member's_sign": {"agree": 1, "disagree": 0, "too_close_to_tell": 1}, "on_each_pair's_order": {"agree": 0, "disagree": 0, "too_close_to_tell": 1}, "mean_difference": 0.03, "mean_absolute_difference_as_percent_of_the_mean_size": null, "mean_absolute_difference_in_changes_between_members_as_percent_of_their_mean_size": null}, "PBEsol against r²SCAN": {"on_each_member's_sign": {"agree": 1, "disagree": 0, "too_close_to_tell": 1}, "on_each_pair's_order": {"agree": 0, "disagree": 0, "too_close_to_tell": 1}, "mean_difference": -0.02, "mean_absolute_difference_as_percent_of_the_mean_size": null, "mean_absolute_difference_in_changes_between_members_as_percent_of_their_mean_size": null}}}]}